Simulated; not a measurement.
{"formula": "Cd2AuGaTe4", "space_group": "I-42m", "property": "spin–orbit splittings at the band edges", "method": {"name": "r²SCAN with spin–orbit coupling", "program": "dft", "known_error": "In our tests on 11 semiconductors with no atom heavier than tellurium, r²SCAN's split-off energies were typically 5% under the measured ones (in Carrier and Wei, arXiv:cond-mat/0403409), while its gaps are usually too narrow, and its spin splittings have had only one test against measurement (Sakano et al., arXiv:1205.3005)."}, "notes": ["The bands, and so the gap, were made self-consistent with spin–orbit coupling, with no atom moved.", "The remaining notes are on the crystal's structure and ground state.", "The ground state's two gaps alone don't show whether spin–orbit coupling has inverted the bands.", "Without spin–orbit coupling, a narrow gap in r²SCAN+rVV10 of a compound of Sb, Te, Hg or Tl can be too wide as well as too narrow.", "With spin–orbit coupling a gap in r²SCAN+rVV10 is usually too narrow, unless the bands are inverted, so it needn't be nearer the real one than the gap without."], "caution": "Some of these results are doubtful; see the notes after them.", "structure": {"cell": {"a": 6.36, "c": 12.644}, "sites": [["Au", "2a", 0, 0, 0], ["Cd", "4d", 0, 0.5, 0.25], ["Ga", "2b", 0, 0, 0.5], ["Te", "8i", 0.2571, 0.2571, 0.1168]], "relaxed_in": "r²SCAN+rVV10", "starting_structure": "a guess, made by putting other elements into a known structure and scaling its cell"}, "values": {"r²SCAN_gap_without_the_coupling_eV": 0.45, "r²SCAN_gap_with_the_coupling_eV": 0.28, "valence_top_at": "Γ", "conduction_bottom_at": "Γ", "valence_split_off_energy_eV": 0.58, "valence_spin_splitting_meV": 8, "valence_spin_splitting_coefficient_α_eV_Å": 0.35, "conduction_spin_splitting_meV": 6, "conduction_spin_splitting_coefficient_α_eV_Å": 0.83}, "ground_state": {"method": "r²SCAN+rVV10", "program": "dft", "energy_above_hull_meV_per_atom": 42, "magnetic_order": "none"}, "notes_on_the_results": {"notes": ["In so narrow a gap the coupling may have inverted the bands, which this calculation doesn't check.", "r²SCAN's gap with the coupling, 0.28 eV, is well under HSE06's with spin–orbit coupling, 0.65, which can make the spin splittings many times too large.", "Without the coupling, the valence edge at Γ has three levels within 115 meV. With it, the second pair of levels there lies 77 meV lower than the first, and the third 621 meV lower. That fits one threefold level which the crystal field has split, with a split-off energy of 576 meV, though the levels' orbitals weren't examined.", "Without the coupling, the conduction edge isn't a threefold level that lies clear of the other bands, so it gets no split-off energy.", "Spins at the valence edge: the band's two branches lie 8.0 meV apart. The edge lies 0.010 Å⁻¹ from Γ, where time reversal makes them meet, and 1.4 meV higher than the band there. Near Γ they part by 2αk, with a linear coefficient α of 0.35 eV Å across [0 0 1] and next to nothing along it. The spins turn the opposite way to k as k goes round the point, in Dresselhaus's pattern. Their component along any one axis makes up at most 50% of their squared length, with each direction of k weighted by its splitting squared. Rashba's pattern makes up 0% of the spins' squared length, with the same weights.", "Spins at the conduction edge: the band's two branches lie 6.0 meV apart. The edge lies 0.004 Å⁻¹ from Γ, where time reversal makes them meet, and 1.7 meV lower than the band there. Near Γ they part by 2αk, with a linear coefficient α of 0.83 eV Å across [0 0 1] and next to nothing along it. The spins turn the opposite way to k as k goes round the point, in Dresselhaus's pattern. Their component along any one axis makes up at most 50% of their squared length, with each direction of k weighted by its splitting squared. Rashba's pattern makes up 0% of the spins' squared length, with the same weights."]}, "run_times": {"this_property": ["r²SCAN single point, 2 runs (8 atoms): 11 s (36 k-points) and 27 s (147 k-points) on 4 vCPUs (Intel Xeon).", "r²SCAN single point with band energies, 2 runs (8 atoms, 5×5×5 k-mesh): 15 s (bands at 3 k-points) and 32 s (bands at 61 k-points) on 4 vCPUs (Intel Xeon).", "r²SCAN+SOC single point with band energies (8 atoms, 75 k-points, with a search for the band edges over many further k-points): 42 s on 16 vCPUs (Intel Xeon).", "Together these used 17 vCPU-minutes."]}}